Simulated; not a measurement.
{"formula": "La3CuSnSe7", "space_group": "P6_3", "property": "spin–orbit splittings at the band edges", "method": {"name": "r²SCAN with spin–orbit coupling", "program": "dft", "known_error": "In our tests on 11 semiconductors with no atom heavier than tellurium, r²SCAN's split-off energies were typically 5% under the measured ones (in Carrier and Wei, arXiv:cond-mat/0403409), while its gaps are usually too narrow, and its spin splittings have had only one test against measurement (Sakano et al., arXiv:1205.3005)."}, "notes": ["The bands, and so the gap, were made self-consistent with spin–orbit coupling, with no atom moved.", "Coordinates of k are in the reciprocal axes of the conventional cell.", "The remaining notes are on the crystal's structure and ground state.", "r²SCAN+rVV10 puts Cu's and Ag's filled d levels too high, so such a compound's gap is typically 0.6 to 1.1 eV too narrow, and can close."], "structure": {"cell": {"a": 10.719, "c": 6.313}, "sites": [["La", "6c", 0.1372, 0.3561, 0], ["Cu", "2a", 0, 0, 0.4624], ["Sn", "2b", "1/3", "2/3", 0.5804], ["Se", "2b", "1/3", "2/3", 0.1864], ["Se", "6c", 0.0858, 0.5701, 0.7451], ["Se", "6c", 0.099, 0.2532, 0.4751]], "relaxed_in": "r²SCAN+rVV10", "starting_structure": "a calculated one from the Materials Project"}, "values": {"r²SCAN_gap_without_the_coupling_eV": 1.59, "r²SCAN_gap_with_the_coupling_eV": 1.51, "valence_top_at": "near k = (0, 0, 0.11)", "conduction_bottom_at": "near k = (0, 0, 0.33)", "valence_spin_splitting_meV": 94, "valence_spin_splitting_coefficient_α_eV_Å": 0.52, "conduction_spin_splitting_meV": 1}, "ground_state": {"method": "r²SCAN+rVV10", "program": "dft", "energy_above_hull_meV_per_atom": 0, "magnetic_order": "none"}, "notes_on_the_results": {"notes": ["Without the coupling, neither edge is a threefold level that lies clear of the other bands, so no split-off energy is given.", "Spins at the valence edge: the band's two branches lie 94 meV apart. The edge lies 0.114 Å⁻¹ from Γ, where time reversal makes them meet, and 29 meV higher than the band there. Near Γ they part by 2αk, with a linear coefficient α of 0.52 eV Å along [0 0 1] and next to nothing across it. The spins keep mostly to one axis, along [0 0 1]. Their component along it makes up 100% of their squared length, with each direction of k weighted by its splitting squared.", "Spins at the conduction edge: the band's two branches lie within 1 meV of each other. The edge lies 0.166 Å⁻¹ from A, where time reversal makes them meet, and 260 meV lower than the band there. That is more than the splitting, so the edge has been moved by something else, and no Rashba coefficient describes it."]}, "run_times": {"this_property": ["r²SCAN single point (24 atoms, 36 k-points): 60 s on 4 vCPUs (AMD EPYC).", "r²SCAN single point (24 atoms, 96 k-points): 19 s on 16 vCPUs (AMD EPYC).", "r²SCAN single point with band energies, 2 runs (24 atoms, 36 k-points): 28 s (bands at 18 k-points) and 82 s (bands at 38 k-points) on 16 vCPUs (AMD EPYC).", "r²SCAN+SOC single point with band energies (24 atoms, 36 k-points, with a search for the band edges): 48 min on 16 vCPUs (AMD EPYC).", "Together these used 13 vCPU-hours."]}}